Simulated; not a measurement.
{"formula": "BaAl4O7", "space_group": "Pmn2_1", "property": "point defect", "of": {"defect": "interstitial Ba"}, "method": {"name": "HSE06 supercell at one k-point, with the atoms held where r²SCAN left them after a search in PBEsol, and corrected for its size", "program": "VASP 6.6.1, with our DFT code for the band gap and the permittivities, and pydefect 0.10.1 for the correction"}, "notes": ["Charges from +2 to 0 were calculated, in a supercell of 96 atoms whose images lie 10.3 Å apart. There, at one mean-value k-point, away from Γ, VASP relaxed eight defect structures with PBEsol, and then, with r²SCAN, the best at each charge that the defect held. A relaxation stops, often at its first step in the second functional, once it is predicted to gain under 4 meV more in the first or 8 meV in the second, and that gain is counted. One that runs out of steps may have up to 50 meV left. The size correction (after Kumagai and Oba) uses a static permittivity of 9.0 to 12.8 by axis.", "Only its likeliest places were calculated, so a lower one may have been missed. Only the nearest neighbours are listed, so longer bonds may be left out.", "The remaining notes are on the crystal's structure and ground state.", "The gap in r²SCAN is typically 20 to 30% too narrow, by our tests."], "caution": "Some of these results are doubtful; see the notes after them.", "structure": {"cell": {"a": 12.823, "b": 5.151, "c": 4.902}, "sites": [["Ba", "2a", 0, 0.1774, 0], ["Al", "4b", 0.1188, 0.6794, 0.4802], ["Al", "4b", 0.2495, 0.1781, 0.4708], ["O", "2a", 0, 0.7966, 0.3668], ["O", "4b", 0.1324, 0.735, 0.8288], ["O", "4b", 0.1365, 0.3515, 0.4076], ["O", "4b", 0.2232, 0.8641, 0.3259]], "relaxed_in": "r²SCAN", "starting_structure": "a calculated one from the Alexandria database"}, "values": {"host_band_gap_eV": 6.06, "stable_charges": [2, 1, 0], "further_charges_may_be_stable": true, "transition_levels": [{"charges": "+2/+1", "above_valence_band_eV": 5.12, "below_conduction_band_eV": 0.94}, {"charges": "+1/0", "above_valence_band_eV": null, "below_conduction_band_eV": null}]}, "ground_state": {"method": "r²SCAN", "program": "our DFT code", "energy_above_hull_meV_per_atom": 38, "magnetic_order": "none"}, "notes_on_the_results": {"notes": ["VASP then ran HSE06 on three of the defect's structures and on the perfect cell, with the atoms held. Those are the states that were stable in r²SCAN or might become so, and the hybrid hasn't tested any other charge. The valence-band top is the perfect cell's highest level, moved by r²SCAN's step from its k-point to the true top, and the gap of 6.1 eV is HSE06's by our DFT code.", "As the Fermi level rises through the gap, the defect's charge goes from +2 to +1, then 0. (+2/+1) lies 5.12 eV above the valence-band top and 0.94 eV below the conduction-band bottom. (+1/0) isn't settled: at a charge of 0, a further electron may well be held like the one before it, but this method can't show by how much. It isn't known whether the defect can turn negative.", "Counting from the valence-band top, the study from r²SCAN's energies, in the same gap, has (+2/+1) at 5.13 eV; (+1/0) not settled.", "At a charge of +2, it has 5 O at 2.47 to 2.95 Å, and one Ba atom has moved 1.5 Å away from it. At a charge of +1, with one unpaired electron and 94% of the atoms' spin on three Ba, it has 4 O at 2.49 to 2.88 Å, and one Ba atom has moved 1.5 Å away from it.", "These further numbers aren't settled. By HSE06's own states, at +2, +1 and 0, (+1/0) lies 0.19 eV inside the conduction band.", "HSE06 often makes so wide a gap too narrow, by a few tenths of an eV or, in the widest, by over 2 eV, so levels may lie further from one edge or both than is given, and one just inside the true gap may be missed.", "The remaining notes are on the crystal's structure and ground state.", "Another structure of this formula, one built by analogy with a form of SrAl₄O₇, in space group C2/c, lies 21 meV per atom below the crystal."], "on_the_method": {"known_error": "This sort of defect wasn't checked systematically, but donors' levels deeper than 0.1 eV were 0.3 eV from measured ones on average, and anion vacancies' 0.5 eV."}}, "run_times": {"this_property": ["Our DFT code, r²SCAN single point (24 atoms, 32 k-points): 23 s on 4 vCPUs (AMD EPYC).", "Our DFT code, HSE06 single point (24 atoms, 18 k-points): 61 s on 16 vCPUs (AMD EPYC).", "Our DFT code, r²SCAN single point with band energies (24 atoms, 64 k-points, bands at 4 k-points): 34 s on 4 vCPUs (AMD EPYC).", "Our DFT code, r²SCAN DFPT Γ-point phonons, permittivity and Born charges with their ground state (24 atoms, 32 k-points, further k-points of its own for the field's response): 64 s on 16 vCPUs (AMD EPYC).", "pydefect, finite-size charge corrections, 9 runs: 2 to 5 s each on 4 vCPUs, summing to 25 s.", "Its runs, timed or not, include those on the perfect crystal, and the semilocal search for the defect's structures."]}}